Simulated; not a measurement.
{"formula": "MnNi2Pt3", "space_group": "Cmmm", "property": "magnetic ground state among collinear orders", "method": {"name": "r²SCAN", "program": "dft", "known_error": "On metals of V to Ni other than oxides and halides in our tests, it told rightly whether a magnet has a net moment or is an antiferromagnet in 82 of 96, made strong magnets' net moments 14% too large on average, and gave moments to 13 of 22 that have no magnetic order. Its competing phases and elements may have used any of our builds. Put on one zero, their energies agreed within 0.13 meV per atom in nine of ten, but about one magnetic run in fifty ended in another state."}, "notes": ["The moments are spins alone, and a site's is that within a sphere whose radius is about 0.4 of its atom's shortest bond.", "A label such as Ni1 counts that element's sites, in the structure's order.", "The values with spin–orbit coupling rest on a further run, with no atom moved and the spins started along c. All the others leave it out.", "Moments that are too large can reverse the polarisation's sign, as they do in iron.", "In our tests r²SCAN made most magnetic metals' net moments too large, a few by over half. A weak moment can be several times too large, and even a large one may not be real."], "caution": "Some of these results are doubtful; see the notes after them.", "structure": {"cell": {"a": 3.873, "b": 11.626, "c": 7.277}, "sites": [["Mn", "4i", 0, 0.337, 0], ["Ni", "2a", 0, 0, 0], ["Ni", "2d", 0, 0, 0.5], ["Ni", "4j", 0, 0.3319, 0.5], ["Pt", "4l", 0, 0.5, 0.2558], ["Pt", "8n", 0, 0.1656, 0.2562]], "relaxed_in": "r²SCAN", "starting_structure": "a calculated one from the Alexandria database"}, "values": {"magnetic_order": "ferrimagnetic", "kind_of_order_is_decided_in_this_method": true, "net_moment_μB_per_formula_unit": 2.38, "magnetisation_T": 0.34, "site_moments_μB": {"Mn": [3.91, -3.97], "Ni1": 0.79, "Ni2": 0.97, "Ni3": 1.05, "Pt1": 0.21, "Pt2": [0.24, 0.18]}, "spin_polarisation_at_fermi_level_percent": -47, "with_spin_orbit": {"sizes_of_spin_moments_μB": {"Mn": 3.92, "Ni": {"from": 0.76, "to": 1.02}, "Pt": 0.2}, "net_spin_moment_μB_per_formula_unit": 2.3}, "without_it_on_the_same_k_points": {"sizes_of_spin_moments_μB": {"Mn": 3.94, "Ni": {"from": 0.8, "to": 1.05}, "Pt": 0.21}, "net_spin_moment_μB_per_formula_unit": 2.39}, "list_of_orders": [{"order": "the ground state's order (spins opposed in all of the Mn–Mn pairs at 2.87 Å, all at 3.68 Å and all at 7.33 Å)", "energy_meV_per_magnetic_atom": -23}, {"order": "spins opposed in all of the Mn–Mn pairs at 2.87 Å, none at 3.68 Å and all at 7.33 Å", "energy_meV_per_magnetic_atom": -17.0}, {"order": "spins opposed in half of the Mn–Mn pairs at 2.87 Å, all at 3.68 Å and none at 7.33 Å", "energy_meV_per_magnetic_atom": -13.6}, {"order": "spins opposed in half of the Mn–Mn pairs at 2.87 Å, none at 3.68 Å and all at 7.33 Å", "energy_meV_per_magnetic_atom": -12.0}, {"order": "parallel spins", "energy_meV_per_magnetic_atom": 0}]}, "ground_state": {"method": "r²SCAN", "program": "dft", "energy_above_hull_meV_per_atom": 25}, "notes_on_the_results": {"notes": ["By their coarse meshes of k-points, the list's energies can be several meV off.", "The polarisation is averaged over about 0.1 eV, and is negative since it favours the minority spin.", "Spins are opposed in half of the Mn–Ni1 pairs at 2.71 Å and in none of the Ni3–Ni3 pairs at 2.72 Å.", "This is the lowest state found from 13 collinear starts. The list's distances and energies, per Mn or Ni atom, are from rougher runs with fewer k-points, on the structure relaxed from parallel spins. With the two compared states relaxed and with the full k-points, this state lies 21 meV per Mn or Ni atom below the state whose large Mn spins are parallel. The list leaves out further states, from −6.7 up.", "By our own fit to the orders' energies, the couplings compete. So a non-collinear order, which this search leaves out, may be lower.", "In its magnetic order, a distortion shifts atoms by up to 0.02 Å, which is averaged out in the structure that is given."]}}